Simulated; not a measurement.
{"film": "amorphous In–Ga–Zn oxide (In:Ga:Zn = 1:3:2)", "defect": "one H in an oxygen vacancy", "method": "Plane-wave PAW DFT in VASP 6.6.1, with the potentials In_d, Ga_d_GW, Zn, O and H, at 450 eV, in a periodic amorphous cell of about 72 metal atoms, made self-consistent at the one k-point (¼, ¼, ¼). Each run begins with a rough one in PBEsol, which in a charged cell gives a BRMIX warning, as it starts from neutral atoms. Every run is a single point at a structure that r²SCAN relaxed in our DFT code, in a cell that a learned potential had quenched. A defect's structure is a minimum from a search about one site. It needn't be the lowest there, nor its charge the stable one. The cell has one defect for about 100 O, and a uniform background cancels any charge. Its O are matched to the perfect film's by the least movement, which also names any vacant site, and a distance from the defect is from the nearest of that site and its H. r²SCAN and LAK are meta-GGAs, and HSE06 is a screened hybrid. A quadrupole coupling, as NMR sees it, is C_Q = eQV_zz/h, where V_zz is the largest principal value in size of the electric field gradient at the nucleus, with the atoms at rest and no spin. η is that tensor's asymmetry, from 0 to 1, and near 1 the sign of C_Q means little. Q is 2.85783 for ²H, −25.58 for ¹⁷O, 772 for ¹¹⁵In, 107 for ⁷¹Ga and 122 for ⁶⁷Zn, in mb (Pyykkö, Mol. Phys. 116, 1328, 2018), the last good to 8%. The cores are frozen, so their polarisation is left out. The atoms described are any H, any hydroxyl's O, the nearest metal to any H on metal and, where electrons are trapped, the nearby metal or pair of metals whose spheres gain most s electrons in r²SCAN. Beside an H, those must also match the metals that hold the electrons in our DFT code. If that leaves no O or no metal, the most changed one is added, which is that within 4 Å whose 1s level the defect moves most, up or down. In, Ga and Zn count as bonded to O within 2.65, 2.35 and 2.5 Å, and to H within 2.45, 2.2 and 2.25, and H to O within 1.3.", "film's_making": "The film is modelled by 8 cubic, periodic and stoichiometric cells of 168 atoms, with no surface and no hydrogen of their own. A learned potential cooled each from a melt, at 10 K/ps from 1,900 to 700 K, at no pressure. r²SCAN relaxed the cells to zero pressure, though a cube keeps a shear stress of about 1 GPa, and aged them: it put a vacancy (neutral, and +2) or a proton at each O, or a hydride beside each metal atom, relaxed, undid that and relaxed again, and kept any form that was over 0.04 eV lower with no O–O or metal–metal bond. A wider search can still find lower ones. A sputtered or ALD film isn't made so, and its structure may differ.", "known_errors": "Against PySCF's r²SCAN with all electrons in 11 small molecules, the gradients at In, Ga and Zn were on average 10 to 12% too small with the usual potentials, and 2 to 4% with semicore ones, which free the next s and p shells. With either they were about 4% too small at O, and 3% too large at H. In four cells of amorphous InGaZnO₄, semicore potentials raised In's by 10%, Ga's by 9% and Zn's by 4%. No value here is corrected for that. In five defects' cells with the usual potentials, a cutoff of 600 eV or four k-points moved an element's in r²SCAN by under 1% on average. No larger cell was tried, and no second code has repeated a film.", "lab_check": "Against seven measured couplings of Zn, Ga and O in crystalline oxides and hydroxides, r²SCAN's median miss was 20%, which misses our bar of 15%, LAK's 20% and HSE06's 18%. r²SCAN's were 20 to 26% too small at three Ga, 43% at the one Zn, and up to 17% too large at three O. With semicore potentials, which we tried afterwards, its median miss was 18%. We found none at In or H, or in a film.", "series": "Quadrupole couplings: single H atoms in oxygen vacancies in amorphous In–Ga–Zn oxide (In:Ga:Zn = 1:3:2)", "cell": {"name": "cell 1, site 145", "atoms_with_no_defect": "In12 Ga36 Zn24 O96", "side_Å": 12.82, "film's_density_g/cm³": 5.48}, "charge": "−1", "hydrogen_is": "H on metal", "metals_about_the_vacant_site_in_the_perfect_film": "Ga2Zn", "atoms_within_4_Å_of_the_defect_or_described_below,_by_their_numbers_in_this_cell,_xyz_in_Å": "the vacant site: 0.31 0.05 0.26; H 167: 0.00 0.00 0.00; Zn 52: -0.75 -0.88 -1.08; Ga 43: -1.02 0.38 1.66; O 126: 0.71 0.02 2.33; O 134: -2.09 1.33 0.50; Ga 39: 2.48 -0.25 1.77; O 111: 3.08 0.82 0.41; O 78: -1.61 -1.33 2.13; O 136: -0.84 -0.33 -2.93; O 121: -0.22 -2.89 -1.03; Ga 19: -1.29 2.77 -0.35; O 129: -2.51 -1.76 -0.55; O 143: 2.69 -1.88 0.85; O 79: 0.43 3.02 -0.99; In 7: 2.37 2.67 -0.10; In 10: 0.08 -1.88 3.25; O 86: -1.34 1.40 3.27; In 3: 3.47 0.35 4.08", "about_this_form": ["A wider search in r²SCAN has since found a lower form at this site and charge.", "Its H is bonded as at charge +1, and metals nearby trap the two further electrons. Except in Ga-rich films with no In, such forms nearly always lie over their site's form at +1 in HSE06, even with the Fermi level at the conduction edge."], "nuclei": [{"nucleus": "²H of atom 167", "is": "an H on metal", "neighbours_(and_how_many_O_each_metal_has)": "Zn at 1.58 Å (3 O), Ga at 1.98 Å (4 O); nearest O at 2.44 and 2.53 Å", "C_Q_MHz": {"r²SCAN": 0.062, "LAK": 0.065, "HSE06": 0.064}, "η": {"r²SCAN": 0.29, "LAK": 0.29, "HSE06": 0.31}}, {"nucleus": "¹⁷O of atom 78", "is": "the most changed O within 4 Å", "neighbours_(and_how_many_O_each_metal_has)": "Ga at 1.87 Å (4 O), Ga at 1.89 Å (6 O), In at 2.11 Å (5 O)", "from_the_defect_Å": 2.99, "in_the_perfect_film": "Ga at 1.86 Å (4 O), Ga at 1.87 Å (5 O), In at 2.15 Å (5 O)", "moved_from_there_Å": 0.34, "in_the_perfect_film_in_r²SCAN": {"C_Q_MHz": 5.79, "η": 0.4}, "C_Q_MHz": {"r²SCAN": 4.94, "LAK": 4.61, "HSE06": 5.16}, "η": {"r²SCAN": 0.22, "LAK": 0.23, "HSE06": 0.22}}, {"nucleus": "⁶⁷Zn of atom 52", "is": "the nearest metal to an H on metal", "neighbours": "O at 1.93, 2.04 and 2.08 Å; H at 1.58 Å; nearest metal Ga at 2.92 Å", "from_the_defect_Å": 1.58, "in_the_perfect_film": "O at 1.92, 1.94, 2.04 and 2.08 Å; nearest metal Ga at 2.90 Å", "moved_from_there_Å": 0.04, "in_the_perfect_film_in_r²SCAN": {"C_Q_MHz": 23.3, "η": 0.41}, "C_Q_MHz": {"r²SCAN": 26.7, "LAK": 27.1, "HSE06": 27.4}, "η": {"r²SCAN": 0.75, "LAK": 0.73, "HSE06": 0.79}}, {"nucleus": "¹¹⁵In of atom 3", "is": "a metal with a share of the trapped electrons", "neighbours": "O at 2.06, 2.17, 2.24 and 2.43 Å; nearest metal Ga at 2.57 Å", "from_the_defect_Å": 4.96, "in_the_perfect_film": "O at 2.06, 2.10, 2.12, 2.16 and 2.32 Å; nearest metal Zn at 2.96 Å", "moved_from_there_Å": 0.32, "s_electrons_gained_in_r²SCAN": 0.15, "in_the_perfect_film_in_r²SCAN": {"C_Q_MHz": 403, "η": 0.2}, "C_Q_MHz": {"r²SCAN": 522, "LAK": 520, "HSE06": 547}, "η": {"r²SCAN": 0.73, "LAK": 0.78, "HSE06": 0.76}}, {"nucleus": "⁷¹Ga of atom 39", "is": "a metal with a share of the trapped electrons", "neighbours": "O at 1.83, 1.88 and 1.89 Å; nearest metal In at 2.57 Å", "from_the_defect_Å": 2.67, "in_the_perfect_film": "O at 1.80, 1.82, 1.83 and 1.84 Å; nearest metal Ga at 3.04 Å", "moved_from_there_Å": 1.01, "s_electrons_gained_in_r²SCAN": 0.09, "in_the_perfect_film_in_r²SCAN": {"C_Q_MHz": 8.7, "η": 0.82}, "C_Q_MHz": {"r²SCAN": -15.0, "LAK": -16.0, "HSE06": -15.9}, "η": {"r²SCAN": 0.53, "LAK": 0.53, "HSE06": 0.52}}], "other_atoms_within_4_Å": {"columns": "the atom (and its neighbours), its distance from the defect in Å, C_Q in MHz in the perfect film in r²SCAN, the same here in r²SCAN, LAK and HSE06, and η here in r²SCAN", "rows": ["Ga 43 (4 O and 1 H, was 4 O) 1.96 23.0 -18.5 -18.8 -19.4 0.63", "O 126 (InGa2Zn, was In2Ga) 2.12 3.74 -2.72 2.60 2.80 0.99", "O 134 (Ga3) 2.53 5.15 6.15 5.87 6.29 0.09", "O 111 (InGaZn) 2.88 3.48 3.65 3.41 3.79 0.58", "O 136 (InZn3) 3.07 2.19 2.00 1.85 2.09 0.48", "O 121 (Ga2Zn) 3.07 4.77 4.80 4.43 5.01 0.62", "Ga 19 (4 O) 3.08 26.4 28.6 28.5 29.3 0.17", "O 129 (Ga3Zn) 3.11 -1.08 -0.63 -0.62 -0.67 0.58", "O 143 (Ga3) 3.12 5.32 5.11 4.74 5.35 0.14", "O 79 (InGa2) 3.21 5.06 5.19 4.93 5.35 0.49", "In 7 (6 O) 3.35 337 355 351 372 0.40", "In 10 (5 O) 3.57 218 179 178 189 0.85", "O 86 (InGaZn2, was GaZn2) 3.69 4.57 2.04 1.98 2.10 0.54"]}, "run_times": ["r²SCAN ground state, with core levels and field gradients, in VASP, 2 runs (168 atoms): 764 to 772 s each on 16 vCPUs (AMD EPYC).", "LAK ground state, with core levels and field gradients, in VASP (168 atoms): 1,101 s on 16 vCPUs (AMD EPYC).", "HSE06 ground state, with core levels and field gradients, in VASP (168 atoms): 3,398 s on 16 vCPUs (AMD EPYC)."]}